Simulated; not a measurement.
{"material": "amorphous SiO₂/largely crystalline HfO₂ with an oxide layer of 75% Ta and 25% Ga", "family": "dipole layers between amorphous silica and largely crystalline hafnia", "design": {"dopant": "Ga", "codopant": "Ta", "share": 75}, "added_cations_1e14_per_cm2": {"Ga": 1.81, "Ta": 5.44}, "method": "Learned potentials made this structure. NEP89 quenched the two films, and PET-MAD relaxed them, and then, with every mass set to 25 u, melted the middle of the stack at 5000 K, held it at 3200 K for 4.5 ps, cooled it to 1400 K in 9 ps and then to 100 K, and relaxed it. r²SCAN at 500 eV (PAW, Γ point, dipole correction) then relaxed it for up to 12 steps, towards 0.12 eV/Å. Atoms tagged 0 stayed where the potentials put them, and those tagged 2 moved as one body. The undoped stacks' and crystalline oxides' values were calculated beforehand in the DFT code, with the same PAW files. A threshold shift is the vacuum step of a blank, which is the same stack with a layer of HfO₂, less this stack's.", "check_against_measurements": "This method missed its check: for six elements, differences between mean shifts were 0.32 V off, where 0.25 was allowed and predicting no change gives 0.44. That supports a large change's direction, and not its size. The other quantities are unchecked. No measured shift was compared for Ga.", "limits": "There is no silicon channel, gate metal or fixed charge, and the layer was put at the interface by hand. The potentials have no explicit long-range electrostatics. PET-MAD's energies favour large dipoles more than r²SCAN's do, so it probably exaggerates differences between layers. The slab's free faces can set its gap. The melt's height is fixed by an assumed volume for each oxide, which the added thickness mostly repeats.", "note": "This is one small glass. Its step scatters from glass to glass by 0.6 to 1.2 V, depending on the layer, so only the mean of many is a prediction. A state's shares are as the DFT code divides it among the atoms, and another division would give other shares.", "zero_of_the_shifts": "The blank only adds HfO₂ to HfO₂, which should shift nothing, yet its vacuum step lies 0.26 ± 0.05 V from that of the stack with no layer, for an unknown cause. So the zero of these shifts is unsure by about that much, and those from the blank were mostly more negative than the measured ones. This layer's mean shift is negative from the blank and positive from the stack with no layer, so the calculation doesn't show which way it moves a threshold.", "threshold_shift_of_all_cells_V": {"mean": -0.124, "standard_error": 0.075, "cells": 127, "mean_from_the_stack_with_no_layer": 0.145}, "r2SCAN": {"vacuum_step_hafnia_less_silica_eV": -1.449, "slab_gap_eV": 4.158, "highest_filled_state_shares": {"Si": 0.0, "O": 0.95, "Hf": 0.05, "Ga": 0.0, "Ta": 0.0}, "lowest_empty_state_shares": {"Si": 0.0, "O": 0.35, "Hf": 0.14, "Ga": 0.0, "Ta": 0.51}, "threshold_shift_V": 0.076, "largest_force_left_eV_per_angstrom": 0.288, "dopants": {"Ga": {"effective_coordination_number": 4.52, "oxygen_bond_angstrom": 1.884, "share_of_its_oxygens_on_Si": 0.4, "share_of_its_oxygens_on_Hf": 0.7}, "Ta": {"effective_coordination_number": 4.63, "oxygen_bond_angstrom": 1.919, "share_of_its_oxygens_on_Si": 0.37, "share_of_its_oxygens_on_Hf": 0.56}}, "Si_O_Si_bridges": 41, "oxygens_on_one_Si": 14, "O_O_bonds": 0}, "structure_from_the_learned_potentials": {"cell_angstrom": [10.5, 10.5, 29.0], "elements": "Si Si Si O Si O Si O O O O Si Si Si Si O O Si O Si Si O O Si O Si O O Si O O Si O Si O Si Si O Si Si Si O O O O O O O O Si O O O O Si O O O O O O O O O O O O O O O O O O Hf Hf O O O O O O O O O Hf O O O O O O O O Hf O O O Hf O Hf O O Hf O Hf Hf Hf O O O Hf O O Hf Hf O O Hf O O Hf Hf O O O Hf Hf O O Hf Hf O Hf O O O O Hf Hf O O Hf O O O O O Ga O Ga Ta O O Ta O O O O O O O O Ta O Ta O Ta O Ta O", "tags": "10111100011101110101110110100110100001000111000001010100100100000101011121111211211122212221211122121122112222222211222211212111121121211212122111111111111111111111111111", "positions_angstrom": [[3.035, 5.706, 10.963], [4.583, 10.281, 5.992], [5.778, 6.034, 10.924], [10.395, 2.545, 11.668], [8.717, 0.134, 11.067], [8.534, 3.622, 9.882], [7.96, 3.932, 8.378], [3.571, 0.845, 5.234], [2.392, 4.998, 7.496], [2.085, 1.041, 12.057], [5.808, 6.854, 9.535], [0.532, 1.244, 12.402], [2.43, 1.911, 5.751], [3.058, 10.445, 11.328], [4.646, 3.302, 10.297], [3.28, 0.601, 9.828], [4.439, 0.126, 7.595], [4.84, 2.631, 13.242], [9.932, 1.533, 7.25], [8.25, 7.581, 11.383], [8.826, 2.999, 11.358], [4.385, 6.166, 11.755], [4.771, 2.489, 8.773], [5.355, 6.631, 15.205], [5.832, 4.434, 10.505], [3.667, 1.329, 8.396], [3.089, 6.54, 9.578], [2.744, 3.464, 5.323], [8.448, 7.494, 6.549], [6.928, 6.711, 11.857], [6.067, 3.54, 13.67], [3.612, 7.319, 6.279], [1.702, 6.228, 11.74], [7.721, 10.218, 5.81], [0.664, 5.128, 5.63], [2.115, 6.365, 8.328], [6.062, 6.389, 8.018], [9.496, 7.467, 12.4], [2.249, 4.91, 5.871], [8.604, 1.15, 8.104], [9.87, 1.815, 5.646], [4.774, 2.331, 11.609], [0.077, 8.375, 10.181], [7.916, 9.208, 11.192], [9.361, 3.34, 5.309], [0.924, 1.578, 5.182], [7.606, 2.42, 7.919], [9.434, 7.773, 7.827], [8.337, 8.736, 5.508], [9.956, 7.261, 9.222], [4.711, 6.505, 7.157], [4.246, 9.989, 12.382], [7.852, 10.403, 7.423], [8.033, 1.541, 11.616], [9.651, 4.77, 6.053], [9.295, 4.494, 7.625], [0.617, 6.185, 8.906], [6.132, 10.405, 5.465], [3.072, 6.178, 5.223], [9.982, 6.601, 15.386], [4.128, 8.732, 5.693], [7.008, 7.414, 7.243], [8.808, 6.131, 5.718], [6.715, 4.896, 8.007], [2.352, 7.602, 7.289], [1.442, 3.163, 19.0], [8.712, 0.802, 5.067], [2.235, 9.057, 11.248], [2.51, 1.845, 7.378], [9.048, 0.585, 9.544], [8.53, 4.224, 12.322], [3.495, 3.456, 13.71], [8.567, 1.742, 23.86], [3.029, 7.046, 19.832], [5.341, 8.741, 17.978], [1.9, 5.423, 19.74], [1.286, 0.3, 18.98], [8.537, 3.493, 21.905], [1.004, 9.426, 16.425], [6.008, 7.097, 16.66], [0.882, 8.728, 23.933], [1.118, 7.142, 17.75], [7.095, 5.135, 19.808], [6.137, 2.213, 16.784], [4.691, 5.23, 22.389], [8.57, 8.734, 23.869], [8.534, 10.481, 21.913], [2.524, 2.321, 15.816], [5.811, 3.483, 22.093], [3.321, 1.734, 23.872], [8.54, 6.992, 21.904], [7.018, 4.762, 17.145], [0.567, 6.986, 22.104], [8.025, 3.059, 16.49], [5.767, 9.718, 15.964], [9.708, 5.178, 20.22], [3.323, 8.725, 23.86], [7.281, 6.983, 23.486], [9.702, 1.952, 20.216], [9.947, 5.238, 22.391], [0.174, 1.546, 16.866], [2.999, 10.211, 15.066], [7.276, 3.488, 23.486], [3.288, 6.964, 21.912], [8.392, 6.866, 19.792], [3.05, 10.364, 19.852], [9.947, 8.733, 22.402], [3.282, 10.487, 21.915], [3.282, 3.474, 21.906], [3.321, 5.221, 23.866], [9.948, 1.736, 22.398], [0.88, 1.736, 23.928], [0.878, 5.236, 23.924], [7.278, 10.485, 23.494], [3.155, 3.684, 19.804], [9.15, 6.349, 17.971], [0.559, 3.486, 22.107], [2.032, 10.481, 23.503], [6.132, 8.731, 23.917], [0.56, 10.483, 22.12], [8.367, 3.49, 19.875], [5.672, 5.541, 18.407], [6.126, 5.234, 23.915], [1.886, 8.654, 19.895], [8.568, 5.242, 23.856], [1.151, 7.443, 15.514], [8.186, 6.402, 16.142], [4.077, 1.745, 20.129], [6.825, 2.261, 19.462], [2.03, 6.978, 23.496], [0.37, 8.987, 18.452], [4.444, 8.805, 20.126], [4.69, 1.735, 22.395], [8.549, 4.357, 15.156], [6.128, 1.741, 23.918], [6.612, 10.395, 18.25], [6.666, 7.551, 18.983], [4.699, 8.729, 22.393], [0.471, 5.153, 18.304], [5.806, 10.484, 22.109], [4.132, 0.061, 18.146], [2.031, 3.482, 23.494], [5.813, 6.98, 22.095], [4.422, 5.356, 20.234], [9.717, 8.361, 20.063], [8.626, 6.758, 10.014], [4.576, 3.599, 18.352], [0.237, 1.817, 18.687], [1.653, 4.625, 16.815], [7.458, 4.628, 13.65], [5.452, 1.664, 18.374], [9.331, 3.509, 18.027], [8.189, 8.45, 15.948], [0.87, 7.937, 11.952], [5.056, 1.237, 14.065], [9.204, 10.002, 17.917], [4.466, 5.318, 15.692], [3.226, 4.132, 10.514], [1.172, 8.385, 13.75], [10.122, 10.453, 11.921], [2.082, 5.83, 14.592], [0.484, 1.237, 14.047], [7.818, 10.108, 16.677], [4.606, 7.846, 14.467], [4.599, 9.9, 14.321], [4.094, 7.044, 18.166], [2.859, 4.337, 15.326], [6.769, 6.17, 14.498], [1.382, 0.855, 15.649], [8.258, 1.144, 15.746]]}, "structure_after_r2SCAN": {"cell_angstrom": [10.5, 10.5, 29.0], "elements": "Si Si Si O Si O Si O O O O Si Si Si Si O O Si O Si Si O O Si O Si O O Si O O Si O Si O Si Si O Si Si Si O O O O O O O O Si O O O O Si O O O O O O O O O O O O O O O O O O Hf Hf O O O O O O O O O Hf O O O O O O O O Hf O O O Hf O Hf O O Hf O Hf Hf Hf O O O Hf O O Hf Hf O O Hf O O Hf Hf O O O Hf Hf O O Hf Hf O Hf O O O O Hf Hf O O Hf O O O O O Ga O Ga Ta O O Ta O O O O O O O O Ta O Ta O Ta O Ta O", "tags": "10111100011101110101110110100110100001000111000001010100100100000101011121111211211122212221211122121122112222222211222211212111121121211212122111111111111111111111111111", "positions_angstrom": [[3.018, 5.743, 10.948], [4.583, 10.281, 5.992], [5.741, 6.071, 10.848], [10.206, 2.578, 11.573], [8.608, 0.116, 11.029], [8.426, 3.672, 9.903], [7.96, 3.932, 8.378], [3.571, 0.845, 5.234], [2.392, 4.998, 7.496], [1.894, 1.142, 11.976], [5.84, 6.954, 9.521], [0.34, 1.303, 12.322], [2.43, 1.911, 5.751], [2.885, 10.552, 11.281], [4.62, 3.357, 10.286], [3.18, 0.673, 9.806], [4.439, 0.126, 7.595], [4.839, 2.985, 13.375], [9.932, 1.533, 7.25], [8.281, 7.575, 11.334], [8.628, 2.99, 11.36], [4.387, 6.209, 11.731], [4.771, 2.489, 8.773], [4.917, 7.138, 15.115], [5.791, 4.513, 10.388], [3.667, 1.329, 8.396], [3.107, 6.564, 9.562], [2.744, 3.464, 5.323], [8.448, 7.494, 6.549], [6.981, 6.572, 11.838], [6.086, 3.867, 13.99], [3.612, 7.319, 6.279], [1.698, 6.277, 11.72], [7.721, 10.218, 5.81], [0.664, 5.128, 5.63], [2.115, 6.365, 8.328], [6.062, 6.389, 8.018], [9.437, 7.445, 12.443], [2.249, 4.91, 5.871], [8.604, 1.15, 8.104], [9.87, 1.815, 5.646], [4.828, 2.636, 11.746], [-0.001, 8.367, 10.239], [7.842, 9.159, 11.134], [9.361, 3.34, 5.309], [0.924, 1.578, 5.182], [7.606, 2.42, 7.919], [9.434, 7.773, 7.827], [8.337, 8.736, 5.508], [9.962, 7.263, 9.221], [4.711, 6.505, 7.157], [4.154, 10.292, 12.272], [7.852, 10.403, 7.423], [7.864, 1.497, 11.545], [9.651, 4.77, 6.053], [9.295, 4.494, 7.625], [0.627, 6.196, 8.921], [6.132, 10.405, 5.465], [3.072, 6.178, 5.223], [9.738, 7.196, 15.508], [4.128, 8.732, 5.693], [7.008, 7.414, 7.243], [8.808, 6.131, 5.718], [6.715, 4.896, 8.007], [2.352, 7.602, 7.289], [0.758, 3.818, 18.587], [8.712, 0.802, 5.067], [2.154, 9.109, 11.288], [2.51, 1.845, 7.378], [9.028, 0.566, 9.534], [8.252, 4.099, 12.407], [3.51, 3.828, 13.819], [7.858, 2.376, 23.551], [2.277, 7.651, 19.479], [4.75, 9.349, 17.853], [1.206, 5.96, 19.66], [0.615, 0.979, 18.786], [7.828, 4.127, 21.596], [0.746, 9.85, 16.379], [5.592, 7.658, 16.544], [0.174, 9.362, 23.624], [0.617, 7.719, 17.907], [6.429, 5.777, 19.429], [5.494, 2.816, 16.523], [3.983, 5.865, 22.081], [7.862, 9.369, 23.56], [7.826, 11.116, 21.604], [1.96, 2.855, 15.804], [5.103, 4.118, 21.784], [2.613, 2.369, 23.563], [7.831, 7.627, 21.595], [6.465, 5.325, 16.835], [-0.142, 7.621, 21.795], [7.295, 3.71, 15.96], [5.292, 10.133, 15.863], [9.039, 5.767, 19.914], [2.614, 9.36, 23.551], [6.572, 7.618, 23.177], [9.026, 2.593, 19.922], [9.238, 5.873, 22.082], [-0.378, 1.938, 16.604], [2.633, 10.809, 14.835], [6.567, 4.122, 23.177], [2.579, 7.598, 21.603], [7.717, 7.508, 19.53], [2.407, 11.012, 19.572], [9.238, 9.368, 22.094], [2.573, 11.122, 21.606], [2.574, 4.109, 21.597], [2.612, 5.856, 23.557], [9.239, 2.37, 22.089], [0.172, 2.371, 23.619], [0.169, 5.87, 23.615], [6.57, 11.12, 23.185], [2.495, 4.308, 19.484], [8.542, 7.018, 17.755], [-0.149, 4.12, 21.798], [1.323, 11.116, 23.194], [5.423, 9.366, 23.608], [-0.148, 11.118, 21.811], [7.674, 4.107, 19.525], [4.99, 6.072, 18.023], [5.417, 5.869, 23.606], [1.251, 9.337, 19.767], [7.859, 5.877, 23.548], [1.033, 7.563, 15.653], [7.774, 7.034, 15.883], [3.407, 2.39, 19.829], [6.088, 2.914, 19.31], [1.322, 7.612, 23.188], [-0.238, 9.616, 18.319], [3.768, 9.425, 19.834], [3.982, 2.37, 22.086], [8.235, 5.181, 14.931], [5.42, 2.375, 23.61], [6.04, 11.076, 17.995], [6.062, 8.324, 18.868], [3.99, 9.364, 22.084], [-0.14, 5.744, 18.153], [5.098, 11.119, 21.8], [3.507, 0.684, 17.864], [1.322, 4.116, 23.185], [5.104, 7.614, 21.786], [3.732, 5.981, 19.871], [9.06, 9.01, 19.858], [8.632, 6.708, 9.996], [3.889, 4.213, 17.989], [-0.5, 2.466, 18.363], [1.409, 5.642, 16.751], [7.231, 5.222, 13.362], [4.861, 2.224, 18.112], [8.634, 3.988, 17.655], [7.723, 9.068, 15.483], [0.837, 7.95, 12.031], [4.979, 1.543, 14.074], [8.602, 10.479, 17.639], [4.019, 5.889, 15.702], [3.188, 4.173, 10.485], [1.125, 8.446, 13.791], [9.996, 10.456, 11.9], [1.543, 5.811, 14.32], [0.159, 1.407, 13.935], [7.259, 10.652, 16.378], [4.036, 8.289, 14.429], [4.23, 10.3, 14.213], [3.45, 7.707, 17.827], [2.521, 4.668, 15.296], [6.259, 6.714, 14.311], [0.951, 1.2, 15.598], [7.692, 1.707, 15.51]]}, "run_times": ["melt and quench of 2 cells with the learned potential PET-MAD, 64 runs (170 atoms): 2,412 to 5,219 s each on 4 vCPUs (AMD EPYC, Intel Xeon).", "r²SCAN relaxation, 128 runs (170 atoms): 120 to 754 s each on 16 vCPUs (AMD EPYC, Intel Xeon).", "HSE06 single point, 4 runs (170 atoms): 473 to 785 s each on 16 vCPUs (AMD EPYC, Intel Xeon)."]}